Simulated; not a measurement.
{"subject": "A step of wet etching: the Ge–O bond of GeH(SiH₃)₂–OH, attacked in water by H₃PO₄, with 3 further water molecules", "context": "The cluster is a free molecule that stands for one site of SiGe, with no lattice to hold it. The etchant is met in hot phosphoric acid. Clusters and etchants are crossed systematically, so this needn't be a workable etch, and one step's rate isn't a film's etch rate.", "cluster_smiles": "[SiH3][GeH:1]([SiH3])[OH:2]", "etchant_smiles": "[OH:3]P(O)(O)=O", "numbered_atoms": "1 is the centre, 2 leaves it, and 3 or an atom like it attacks. Protons on N, O, S and halogens are free to move, so the names are of the starting forms.", "total_charge": 0, "method": {"search": "A learned potential (OrbMol-v2), with a correction for the solvent that we fitted to DFT, searched at random for the complexes, intermediates and saddles, with protons passing directly or by way of the other molecules. It kept only paths on which the named etchant breaks the named bond, though a water may bind the centre too, and which leave the cluster's other bonds whole. So an attack by another of the molecules, on another bond or on a capping group may be faster. Most of that search ran on a quicker network that we taught to copy the potential, which then refined the lowest. All structures are closed shells, so no path by way of radicals, or of the solid's own electrons and holes, was searched.", "structures_and_vibrations": "B3LYP-D4 in PySCF, in a C-PCM continuum of water with SMD's radii (but at least 2 Å for metals), then converged the lowest candidates, followed each saddle downhill to both its ends by relaxations in short steps, and gave the vibrations, by differences of its forces. Its basis is def2-SVP on H to F, and def2-TZVP on heavier atoms without the main groups' f functions, with diffuse functions on N, chalcogens and halogens. Every structure, vibration and energy here is from DFT or beyond. ", "energies": "Final energies are single points by PySCF, in the def2-TZVPD basis with density fitting, in SMD's continuum of water at 25 °C, with SMD18's radii for Br and I and at least 2 Å for each metal. Elements past Kr have def2's scalar-relativistic core potentials, and there is no other relativity, no spin–orbit coupling and no counterpoise correction. The second continuum is C-PCM, with 1.2 times the van der Waals radii (1.32 Å for H, and at least 2.4 Å for metals) and no surface tensions. The values in a vacuum are on the same structures. There most ions with two or more negative charges don't bind their last electrons, which only the basis holds in. CCSD(T) is a composite estimate of its basis limit in a vacuum, with ωB97M-V's solvation energy added: Hartree–Fock in quadruple zeta, MP2's correlation extrapolated from triple and quadruple zeta (both by PySCF), and Psi4's DLPNO-CCSD(T) less its local MP2 in triple zeta, with its normal cut-offs, but for a tight one on pairs and looser ones on triples. The bases are jun-cc-pV(n+d)Z for H, B to F and Al to Cl, cc-pwCVnZ for the d block, and aug-cc-pwCVnZ less its highest diffuse shell for the heavier p block, with core potentials from Cu on. The d block's outer cores and the heavier p block's d shells are correlated, and other cores are frozen. On 14 small reactions of ours, the local approximation was 0.014 eV (0.6% of their mean size) from canonical CCSD(T) on average, and at most 0.04 eV (3%), and bound every complex a little too weakly.", "charges_and_bond_orders": "Charges, Wiberg's bond orders (both in intrinsic atomic orbitals) and frontier levels are ωB97M-V's in SMD. Atoms are numbered by their lines in that point's own structure, and angles are in degrees.", "free_energies": "A free energy adds to each method's energy the zero-point and thermal terms of a rigid rotor and harmonic oscillator, with Grimme's free-rotor entropy for soft modes, at 1 mol/L. Each state is the lowest arrangement that was found for it, with no symmetry number or entropy of conformers, so values are for one bond. Changes of conformer and of hydrogen bonds, the moves of protons away from an intermediate's centre or within the reactants' and products' complexes, and a metal's uptake of water are all taken to be fast.", "barriers_and_rates": "The barrier is the largest rise in free energy along the path, from the separate reactants, their complex, or any intermediate that is reached before that rise's top. B3LYP-D4, with estimated thermal terms, judges which minima off the path are so reached. But where such a minimum seemed deep enough to raise the barrier, and its way in lay within about 30 kJ/mol of that top, ωB97M-V at 25 °C settles it for all methods. Every method's barrier is along the path that is lowest by ωB97M-V, which needn't be its own lowest. Rates are Eyring's, with no tunnelling or recrossing. The continuum is that of pure water at 25 °C at every temperature, which is a rough stand-in for a hot or concentrated bath, and its own entropy is counted in the energy. Bringing molecules together costs a gas's entropy here, so a barrier from the separate reactants probably grows too fast with temperature, by roughly 15 kJ/mol in 100 K, and these rates give no reliable activation energy."}, "known_errors": "These calculations missed their check against measurements, in every method. On 31 measured rates of molecules in water, ωB97M-V's barriers are 13 kJ/mol (17%) off on average, which is over a hundredfold in rate. It orders 49 of 53 clearly different pairs of molecules' rates rightly, but its differences are about as far off as the measured ones are large. Against 19 etch rates of Si, Ge and their compounds, each taken as one site's barrier, it's 27 kJ/mol (30%) off, and orders only 16 of 21 clear pairs rightly, so it doesn't predict selectivities. Its 22 activation energies are 30 kJ/mol (51%) too low on average. No molecule tested an oxidation, fluoride's attack on Si, or any bond of Si or Ge but Si–O, and nothing tested HfO₂, ZrO₂, a low-k film or any III–V compound but AlN. In our own tests, three new searches in place of the one, with an earlier and less thorough way of following them up, moved 102 barriers by 4 kJ/mol (6%) on average, 13 of them by over 10, and by at most 26. Converging and vibrating the structures again in a triple-zeta basis on every atom moved 21 smaller cases' barriers by 1.2 kJ/mol (1.4%) on average, and by at most 4. The forces leave out the grid's response. Adding it, on a finer grid, moved 34 structures' free energies by 0.3 kJ/mol on average (0.4% of a typical barrier), and by at most 3.", "separate_reactants": {"about": "The zero of every level is the cluster alone at 1 mol/L, and the etchant together with its waters at 1 mol/L, each in the continuum.", "cluster": {"centre": "Ge2", "centre's_charge": 0.5, "centre's_neighbours": [{"atoms": "Ge2–O1", "group": "OH, which leaves", "length_ang": 1.845, "bond_order": 0.73, "charge": -0.89, "hydrogen_bonds_accepted": 0}, {"atoms": "Ge2–Si3", "group": "SiH₃", "length_ang": 2.402, "bond_order": 0.96, "charge": 0.42, "angle_from_the_leaving_atom": 108}, {"atoms": "Ge2–Si4", "group": "SiH₃", "length_ang": 2.402, "bond_order": 0.96, "charge": 0.42, "angle_from_the_leaving_atom": 108}, {"atoms": "Ge2–H6", "group": "H", "length_ang": 1.542, "bond_order": 0.95, "charge": -0.08, "angle_from_the_leaving_atom": 101}], "highest_filled_eV": -9.269, "lowest_empty_eV": 0.856}, "etchant_with_its_waters": {"molecules": "H₃PO₄ + 3 H₂O", "highest_filled_eV": -11.023, "imaginary_modes_counted_as_real_per_cm": ["14i"]}}, "mechanism": "associative: the centre takes a new group, and the bond breaks afterwards", "lowest_path_found": [{"point": "the reactants' complex", "molecules": "H₃PO₄ + GeSi₂H₈O + 3 H₂O", "free_energy_at_25_C_kJ_per_mol": {"ωB97M-V": 16.6, "PBE0-D3(BJ)": 10.7, "r²SCAN-D4": 12.0, "LC-ωPBE-D3(BJ)": 15.0, "ωB97M-V in C-PCM": 17.1}, "energy_without_thermal_terms_by_ωB97M-V_kJ_per_mol": -44.3, "centre": "Ge2", "centre's_charge": 0.47, "centre's_neighbours": [{"atoms": "Ge2–O4", "group": "OH, which leaves", "length_ang": 1.861, "bond_order": 0.69, "charge": -0.79, "hydrogen_bonds_accepted": 2}, {"atoms": "Ge2–Si1", "group": "SiH₃", "length_ang": 2.396, "bond_order": 0.98, "charge": 0.44, "angle_from_the_leaving_atom": 103}, {"atoms": "Ge2–Si3", "group": "SiH₃", "length_ang": 2.4, "bond_order": 0.97, "charge": 0.43, "angle_from_the_leaving_atom": 106}, {"atoms": "Ge2–H16", "group": "H", "length_ang": 1.545, "bond_order": 0.94, "charge": -0.08, "angle_from_the_leaving_atom": 105}], "imaginary_modes_counted_as_real_per_cm": ["2i"]}, {"point": "saddle 1", "what": "Between the two ends of its descents, Ge2–O9 forms and H24 moves from O10 to O4.", "unstable_mode_per_cm": "386i", "that_mode_mostly_changes": ["O4–H24", "O10–H24"], "free_energy_at_25_C_kJ_per_mol": {"ωB97M-V": 40.9, "PBE0-D3(BJ)": 41.9, "r²SCAN-D4": 39.3, "LC-ωPBE-D3(BJ)": 39.4, "ωB97M-V in C-PCM": 45.3}, "energy_without_thermal_terms_by_ωB97M-V_kJ_per_mol": -15.2, "centre": "Ge2", "centre's_charge": 0.45, "centre's_neighbours": [{"atoms": "Ge2–O4", "group": "OH, which leaves", "length_ang": 1.963, "bond_order": 0.53, "charge": -0.79, "hydrogen_bonds_accepted": 1}, {"atoms": "Ge2–Si1", "group": "SiH₃", "length_ang": 2.387, "bond_order": 0.97, "charge": 0.46, "angle_from_the_leaving_atom": 104}, {"atoms": "Ge2–Si3", "group": "SiH₃", "length_ang": 2.389, "bond_order": 0.97, "charge": 0.44, "angle_from_the_leaving_atom": 102}, {"atoms": "Ge2–O9", "group": "O(P)", "length_ang": 2.472, "bond_order": 0.17, "charge": -1.04, "hydrogen_bonds_accepted": 0, "angle_from_the_leaving_atom": 172}, {"atoms": "Ge2–H16", "group": "H", "length_ang": 1.53, "bond_order": 0.95, "charge": -0.07, "angle_from_the_leaving_atom": 92}], "other_changing_bonds": [{"atoms": "O4–H24", "length_ang": 1.291, "bond_order": 0.35}, {"atoms": "O10–H24", "length_ang": 1.143, "bond_order": 0.49}]}, {"point": "intermediate 1", "what": "an adduct", "molecules": "GeSi₂H₁₁PO₅ + 3 H₂O", "free_energy_at_25_C_kJ_per_mol": {"ωB97M-V": 7.1, "PBE0-D3(BJ)": 13.4, "r²SCAN-D4": 14.5, "LC-ωPBE-D3(BJ)": 8.3, "ωB97M-V in C-PCM": 3.3}, "energy_without_thermal_terms_by_ωB97M-V_kJ_per_mol": -50.1, "centre": "Ge2", "centre's_charge": 0.45, "centre's_neighbours": [{"atoms": "Ge2–O4", "group": "OH₂, which leaves", "length_ang": 2.533, "bond_order": 0.15, "charge": -0.76, "hydrogen_bonds_accepted": 0}, {"atoms": "Ge2–Si1", "group": "SiH₃", "length_ang": 2.391, "bond_order": 0.97, "charge": 0.44, "angle_from_the_leaving_atom": 83}, {"atoms": "Ge2–Si3", "group": "SiH₃", "length_ang": 2.392, "bond_order": 0.97, "charge": 0.45, "angle_from_the_leaving_atom": 81}, {"atoms": "Ge2–O9", "group": "O(P)", "length_ang": 1.967, "bond_order": 0.5, "charge": -0.96, "hydrogen_bonds_accepted": 0, "angle_from_the_leaving_atom": 176}, {"atoms": "Ge2–H16", "group": "H", "length_ang": 1.534, "bond_order": 0.95, "charge": -0.06, "angle_from_the_leaving_atom": 81}]}, {"point": "held point 1", "what": "No clearly lower saddle was found for this part, in which Ge2–O4 breaks. So B3LYP-D4 held that bond at a series of lengths, and relaxed each structure from its neighbour, starting from an arrangement that the learned potential had searched for. All of that scan lies under a minimum with the bond whole, in another arrangement, so this is that minimum, with the bond held. Any barrier between the two arrangements isn't counted.", "scan's_lengths_ang": [2.54, 2.56], "scan's_B3LYP-D4_energies_above_a_minimum_with_the_bond_whole_kJ_per_mol": [-12.6, -12.9], "free_energy_at_25_C_kJ_per_mol": {"ωB97M-V": 7.6, "PBE0-D3(BJ)": 13.9, "r²SCAN-D4": 15.0, "LC-ωPBE-D3(BJ)": 8.8, "ωB97M-V in C-PCM": 3.8}, "energy_without_thermal_terms_by_ωB97M-V_kJ_per_mol": -50.1, "centre": "Ge2", "centre's_charge": 0.45, "centre's_neighbours": [{"atoms": "Ge2–O4", "group": "OH₂, which leaves", "length_ang": 2.533, "bond_order": 0.15, "charge": -0.76, "hydrogen_bonds_accepted": 0}, {"atoms": "Ge2–Si1", "group": "SiH₃", "length_ang": 2.391, "bond_order": 0.97, "charge": 0.44, "angle_from_the_leaving_atom": 83}, {"atoms": "Ge2–Si3", "group": "SiH₃", "length_ang": 2.392, "bond_order": 0.97, "charge": 0.45, "angle_from_the_leaving_atom": 81}, {"atoms": "Ge2–O9", "group": "O(P)", "length_ang": 1.967, "bond_order": 0.5, "charge": -0.96, "hydrogen_bonds_accepted": 0, "angle_from_the_leaving_atom": 176}, {"atoms": "Ge2–H16", "group": "H", "length_ang": 1.534, "bond_order": 0.95, "charge": -0.06, "angle_from_the_leaving_atom": 81}]}, {"point": "the products' complex", "molecules": "GeSi₂H₉PO₄ + 4 H₂O", "free_energy_at_25_C_kJ_per_mol": {"ωB97M-V": -1.4, "PBE0-D3(BJ)": -6.1, "r²SCAN-D4": -4.3, "LC-ωPBE-D3(BJ)": -2.9, "ωB97M-V in C-PCM": -3.7}, "energy_without_thermal_terms_by_ωB97M-V_kJ_per_mol": -66.2, "centre": "Ge2", "centre's_charge": 0.47, "centre's_neighbours": [{"atoms": "Ge2–O4", "group": "OH₂, which leaves", "length_ang": 4.882, "bond_order": 0, "charge": -0.75, "hydrogen_bonds_accepted": 1}, {"atoms": "Ge2–Si1", "group": "SiH₃", "length_ang": 2.401, "bond_order": 0.97, "charge": 0.44}, {"atoms": "Ge2–Si3", "group": "SiH₃", "length_ang": 2.4, "bond_order": 0.97, "charge": 0.44}, {"atoms": "Ge2–O9", "group": "O(P)", "length_ang": 1.88, "bond_order": 0.62, "charge": -0.94, "hydrogen_bonds_accepted": 0}, {"atoms": "Ge2–H16", "group": "H", "length_ang": 1.539, "bond_order": 0.95, "charge": -0.06}]}], "barrier": {"at_25_C_kJ_per_mol": {"ωB97M-V": 40.9, "PBE0-D3(BJ)": 41.9, "r²SCAN-D4": 39.3, "LC-ωPBE-D3(BJ)": 39.4, "ωB97M-V in C-PCM": 45.3}, "range_over_the_methods_kJ_per_mol": 6.0, "that_range_as_percent_of_ωB97M-V's_barrier": 15, "by_ωB97M-V_it_runs": "from the separate reactants to saddle 1", "its_parts_by_ωB97M-V_kJ_per_mol": {"energy_in_a_vacuum": -65.3, "the_continuum": 50.0, "zero_point_energy": 1.4, "thermal_enthalpy": -0.2, "minus_T_times_entropy": 55.0}, "the_same_rise_by_the_structures'_B3LYP-D4_kJ_per_mol": 42.2}, "rates": [{"celsius": 25, "barrier_by_ωB97M-V_kJ_per_mol": 40.9, "log10_of_the_rate_per_second_with_1_mol_per_L_of_etchant": {"ωB97M-V": 5.6, "PBE0-D3(BJ)": 5.5, "r²SCAN-D4": 5.9, "LC-ωPBE-D3(BJ)": 5.9, "ωB97M-V in C-PCM": 4.9}, "log10_of_the_dilute_rate_constant_from_the_separate_reactants_by_ωB97M-V_L_per_mol_s": 5.6}, {"celsius": 80, "barrier_by_ωB97M-V_kJ_per_mol": 51.4, "log10_of_the_rate_per_second_with_1_mol_per_L_of_etchant": {"ωB97M-V": 5.3, "PBE0-D3(BJ)": 5.1, "r²SCAN-D4": 5.5, "LC-ωPBE-D3(BJ)": 5.5, "ωB97M-V in C-PCM": 4.6}}, {"celsius": 160, "barrier_by_ωB97M-V_kJ_per_mol": 66.7, "log10_of_the_rate_per_second_with_1_mol_per_L_of_etchant": {"ωB97M-V": 4.9, "PBE0-D3(BJ)": 4.8, "r²SCAN-D4": 5.1, "LC-ωPBE-D3(BJ)": 5.1, "ωB97M-V in C-PCM": 4.4}}], "another_path": {"mechanism": "associative: the centre takes a new group, and the bond breaks afterwards", "points": ["the reactants' complex", {"point": "saddle 2", "what": "Between the two ends of its descents, Ge2–O8 forms, H25 moves from O10 to O12, H28 moves from O5 to O10 and H29 moves from O12 to O4.", "unstable_mode_per_cm": "583i", "that_mode_mostly_changes": ["O10–H25", "O12–H25"], "free_energy_at_25_C_kJ_per_mol": {"ωB97M-V": 51.7, "PBE0-D3(BJ)": 49.7, "r²SCAN-D4": 46.1, "LC-ωPBE-D3(BJ)": 46.8, "ωB97M-V in C-PCM": 65.7}, "energy_without_thermal_terms_by_ωB97M-V_kJ_per_mol": -2.7, "centre": "Ge2", "centre's_charge": 0.47, "centre's_neighbours": [{"atoms": "Ge2–O4", "group": "OH, which leaves", "length_ang": 1.892, "bond_order": 0.64, "charge": -0.83, "hydrogen_bonds_accepted": 1}, {"atoms": "Ge2–Si1", "group": "SiH₃", "length_ang": 2.399, "bond_order": 0.97, "charge": 0.43, "angle_from_the_leaving_atom": 108}, {"atoms": "Ge2–Si3", "group": "SiH₃", "length_ang": 2.395, "bond_order": 0.97, "charge": 0.43, "angle_from_the_leaving_atom": 102}, {"atoms": "Ge2–O8", "group": "OH(P)", "length_ang": 2.834, "bond_order": 0.07, "charge": -0.87, "hydrogen_bonds_accepted": 0, "angle_from_the_leaving_atom": 167}, {"atoms": "Ge2–H16", "group": "H", "length_ang": 1.532, "bond_order": 0.95, "charge": -0.08, "angle_from_the_leaving_atom": 95}], "other_changing_bonds": [{"atoms": "O4–H29", "length_ang": 1.55, "bond_order": 0.18}, {"atoms": "O5–H28", "length_ang": 1.548, "bond_order": 0.17}, {"atoms": "O10–H25", "length_ang": 1.237, "bond_order": 0.4}, {"atoms": "O10–H28", "length_ang": 1.024, "bond_order": 0.66}, {"atoms": "O12–H25", "length_ang": 1.187, "bond_order": 0.44}, {"atoms": "O12–H29", "length_ang": 1.027, "bond_order": 0.65}]}, {"point": "intermediate 2", "what": "an adduct", "molecules": "GeSi₂H₁₁PO₅ + 3 H₂O", "free_energy_at_25_C_kJ_per_mol": {"ωB97M-V": 45.7, "PBE0-D3(BJ)": 50.6, "r²SCAN-D4": 48.8, "LC-ωPBE-D3(BJ)": 48.1, "ωB97M-V in C-PCM": 49.7}, "energy_without_thermal_terms_by_ωB97M-V_kJ_per_mol": -18.0, "centre": "Ge2", "centre's_charge": 0.43, "centre's_neighbours": [{"atoms": "Ge2–O4", "group": "OH₂, which leaves", "length_ang": 2.435, "bond_order": 0.19, "charge": -0.72, "hydrogen_bonds_accepted": 0}, {"atoms": "Ge2–Si1", "group": "SiH₃", "length_ang": 2.389, "bond_order": 0.98, "charge": 0.47, "angle_from_the_leaving_atom": 86}, {"atoms": "Ge2–Si3", "group": "SiH₃", "length_ang": 2.39, "bond_order": 0.97, "charge": 0.47, "angle_from_the_leaving_atom": 84}, {"atoms": "Ge2–O9", "group": "OH(P)", "length_ang": 2.048, "bond_order": 0.41, "charge": -0.81, "hydrogen_bonds_accepted": 0, "angle_from_the_leaving_atom": 174}, {"atoms": "Ge2–H16", "group": "H", "length_ang": 1.535, "bond_order": 0.95, "charge": -0.06, "angle_from_the_leaving_atom": 83}]}, {"point": "saddle 3", "what": "Between the two ends of its descents, Ge2–O4 breaks and H29 moves from O9 to O12.", "unstable_mode_per_cm": "485i", "that_mode_mostly_changes": ["O12–H29", "O9–H29"], "free_energy_at_25_C_kJ_per_mol": {"ωB97M-V": 43.3, "PBE0-D3(BJ)": 45.1, "r²SCAN-D4": 41.6, "LC-ωPBE-D3(BJ)": 42.9, "ωB97M-V in C-PCM": 49.3}, "energy_without_thermal_terms_by_ωB97M-V_kJ_per_mol": -14.4, "note": "By ωB97M-V, with the thermal terms, it lies under a neighbouring minimum, and so is no barrier from that side.", "centre": "Ge2", "centre's_charge": 0.44, "centre's_neighbours": [{"atoms": "Ge2–O4", "group": "OH₂, which leaves", "length_ang": 2.58, "bond_order": 0.14, "charge": -0.74, "hydrogen_bonds_accepted": 0}, {"atoms": "Ge2–Si1", "group": "SiH₃", "length_ang": 2.388, "bond_order": 0.98, "charge": 0.46, "angle_from_the_leaving_atom": 83}, {"atoms": "Ge2–Si3", "group": "SiH₃", "length_ang": 2.389, "bond_order": 0.97, "charge": 0.46, "angle_from_the_leaving_atom": 81}, {"atoms": "Ge2–O9", "group": "OH(P)", "length_ang": 1.981, "bond_order": 0.48, "charge": -0.84, "hydrogen_bonds_accepted": 0, "angle_from_the_leaving_atom": 175}, {"atoms": "Ge2–H16", "group": "H", "length_ang": 1.537, "bond_order": 0.95, "charge": -0.06, "angle_from_the_leaving_atom": 81}], "other_changing_bonds": [{"atoms": "O9–H29", "length_ang": 1.175, "bond_order": 0.45}, {"atoms": "O12–H29", "length_ang": 1.242, "bond_order": 0.38}]}, "the products' complex"], "barrier_at_25_C_kJ_per_mol": {"ωB97M-V": 51.7, "PBE0-D3(BJ)": 50.6, "r²SCAN-D4": 48.8, "LC-ωPBE-D3(BJ)": 48.1, "ωB97M-V in C-PCM": 65.7}}, "other_minima": [{"point": "intermediate 3", "what": "an adduct", "molecules": "GeSi₂H₁₁O₂⁺ + H₂PO₄⁻ + 2 H₂O", "free_energy_at_25_C_kJ_per_mol": {"ωB97M-V": 32.3, "PBE0-D3(BJ)": 37.7, "r²SCAN-D4": 37.4, "LC-ωPBE-D3(BJ)": 33.3, "ωB97M-V in C-PCM": 34.3}, "energy_without_thermal_terms_by_ωB97M-V_kJ_per_mol": -33.2, "centre": "Ge2", "centre's_charge": 0.45, "centre's_neighbours": [{"atoms": "Ge2–O4", "group": "OH₂, which leaves", "length_ang": 2.522, "bond_order": 0.16, "charge": -0.73, "hydrogen_bonds_accepted": 0}, {"atoms": "Ge2–Si1", "group": "SiH₃", "length_ang": 2.389, "bond_order": 0.97, "charge": 0.46, "angle_from_the_leaving_atom": 84}, {"atoms": "Ge2–Si3", "group": "SiH₃", "length_ang": 2.386, "bond_order": 0.98, "charge": 0.47, "angle_from_the_leaving_atom": 82}, {"atoms": "Ge2–O12", "group": "OH₂", "length_ang": 2.02, "bond_order": 0.47, "charge": -0.69, "hydrogen_bonds_accepted": 0, "angle_from_the_leaving_atom": 173}, {"atoms": "Ge2–H16", "group": "H", "length_ang": 1.537, "bond_order": 0.95, "charge": -0.07, "angle_from_the_leaving_atom": 81}]}], "ways_into_side_wells": [{"from": "the reactants' complex", "to": "intermediate 3", "point": "saddle 4", "what": "Between the two ends of its descents, Ge2–O11 forms and H20 moves from O8 to O4.", "unstable_mode_per_cm": "696i", "that_mode_mostly_changes": ["O8–H20", "O4–H20"], "free_energy_at_25_C_kJ_per_mol": {"ωB97M-V": 32.2, "PBE0-D3(BJ)": 33.5, "r²SCAN-D4": 29.3, "LC-ωPBE-D3(BJ)": 32.2, "ωB97M-V in C-PCM": 31.7}, "energy_without_thermal_terms_by_ωB97M-V_kJ_per_mol": -22.6, "note": "By ωB97M-V, with the thermal terms, it lies under a neighbouring minimum, and so is no barrier from that side.", "centre": "Ge2", "centre's_charge": 0.42, "centre's_neighbours": [{"atoms": "Ge2–O4", "group": "OH₂, which leaves", "length_ang": 1.985, "bond_order": 0.51, "charge": -0.73, "hydrogen_bonds_accepted": 1}, {"atoms": "Ge2–Si1", "group": "SiH₃", "length_ang": 2.394, "bond_order": 0.97, "charge": 0.45, "angle_from_the_leaving_atom": 101}, {"atoms": "Ge2–Si3", "group": "SiH₃", "length_ang": 2.392, "bond_order": 0.98, "charge": 0.46, "angle_from_the_leaving_atom": 100}, {"atoms": "Ge2–O11", "group": "OH₂", "length_ang": 2.563, "bond_order": 0.15, "charge": -0.77, "hydrogen_bonds_accepted": 0, "angle_from_the_leaving_atom": 167}, {"atoms": "Ge2–H16", "group": "H", "length_ang": 1.528, "bond_order": 0.95, "charge": -0.06, "angle_from_the_leaving_atom": 92}], "other_changing_bonds": [{"atoms": "O4–H20", "length_ang": 1.202, "bond_order": 0.42}, {"atoms": "O8–H20", "length_ang": 1.211, "bond_order": 0.41}]}], "net_reaction": {"about": "That bond's reaction with the neutral reagent, between separate molecules in the continuum with no explicit water, each at 1 mol/L but for water, which is pure. Against eight measured equilibria, ωB97M-V's net reactions are 28 kJ/mol (109%) too favourable for the four in which HF replaces a borate's OH, and 6 (47%) off on average for the rest.", "smiles": "O=P(O)(O)O + [OH][GeH]([SiH3])[SiH3] >> O + O=P(O)(O)[O][GeH]([SiH3])[SiH3]", "free_energy_at_25_C_kJ_per_mol": {"ωB97M-V": -16.0, "PBE0-D3(BJ)": -13.7, "r²SCAN-D4": -10.8, "LC-ωPBE-D3(BJ)": -18.1, "CCSD(T)": -16.5, "ωB97M-V in C-PCM": -13.9}, "energy_without_thermal_terms_by_ωB97M-V_kJ_per_mol": -36.4}, "other_saddles_or_held_points": {"about": "These are the structures' own B3LYP-D4 energies, with no thermal terms, above the reactants' complex. None is on the paths above.", "list": [{"between": ["intermediate 2", "intermediate 1"], "is_a_saddle": true, "energy_kJ_per_mol": 47.9, "changing_bonds_ang": ["Ge–O 2.91", "Ge–O 3.32"]}, {"between": ["intermediate 3", "intermediate 1"], "is_a_saddle": true, "energy_kJ_per_mol": 57.2, "changing_bonds_ang": ["Ge–O 3.09", "Ge–O 3.24"]}, {"between": ["the products' complex", "intermediate 3"], "is_a_saddle": true, "energy_kJ_per_mol": 57.6, "changing_bonds_ang": ["Ge–O 2.00", "Ge–O 2.91", "Ge–O 3.55"]}]}, "starts_in_the_search": 9116, "series": ["Ge–OH, with H or SiH₃ on the centre, in which what changes is the number of SiH₃ groups on the centre", "GeH(SiH₃)₂–OH with each etchant"], "structures_ang": {"the separate cluster": ["O -0.062 -1.923 1.148", "Ge 0.509 -0.267 0.570", "Si -1.205 1.333 1.089", "Si 1.058 -0.444 -1.761", "H -0.868 -2.200 0.685", "H 1.766 -0.060 1.440", "H -2.443 0.994 0.341", "H -0.759 2.695 0.695", "H -1.500 1.316 2.546", "H -0.163 -0.792 -2.533", "H 1.589 0.853 -2.253", "H 2.079 -1.503 -1.968"], "the reactants' complex": ["Si -0.561 -0.114 -3.464", "Ge -0.683 1.442 -1.645", "Si 1.148 2.972 -1.388", "O -0.632 0.332 -0.152", "O 1.411 -1.248 -0.012", "P 1.122 -2.628 0.691", "O 2.349 -3.454 0.745", "O -0.019 -3.373 -0.096", "O 0.464 -2.296 2.084", "O -0.469 1.756 2.176", "O 1.247 -0.124 3.240", "O -2.160 -1.907 -0.270", "H 0.702 -0.886 -3.367", "H -1.717 -1.042 -3.418", "H -0.581 0.642 -4.742", "H -2.050 2.157 -1.567", "H 1.120 3.978 -2.479", "H 2.430 2.225 -1.436", "H 1.030 3.660 -0.076", "H -0.650 0.846 0.694", "H 0.619 -0.608 -0.066", "H 0.798 -1.458 2.559", "H -0.893 -2.856 -0.163", "H -1.290 1.923 2.668", "H -0.094 2.635 2.002", "H 0.640 0.594 2.938", "H 1.165 -0.146 4.206", "H -2.726 -2.000 0.512", "H -1.719 -1.024 -0.175"], "saddle 1": ["Si -0.853 -2.234 2.569", "Ge 0.017 -0.805 0.867", "Si -0.646 -1.184 -1.396", "O 1.931 -1.239 0.812", "O -3.970 1.930 0.378", "P -2.460 1.555 0.795", "O -2.323 2.045 2.326", "O -1.582 2.366 -0.103", "O -2.297 0.062 0.852", "O 2.868 0.480 -0.630", "O 3.134 -0.553 -3.051", "O 1.047 2.377 -0.826", "H -1.300 -1.420 3.727", "H 0.182 -3.197 3.027", "H -2.011 -2.994 2.033", "H 0.314 0.628 1.316", "H -0.978 0.086 -2.084", "H -1.832 -2.076 -1.412", "H 0.452 -1.854 -2.147", "H 2.123 -2.128 0.475", "H -4.648 1.437 0.870", "H -2.343 3.011 2.433", "H 0.102 2.289 -0.535", "H 2.476 -0.356 0.044", "H 2.987 0.092 -1.550", "H 2.470 -1.253 -3.169", "H 3.987 -0.994 -3.194", "H 1.004 2.743 -1.722", "H 2.148 1.186 -0.703"], "intermediate 1": ["Si -2.466 -0.830 -0.214", "Ge -0.395 -1.858 0.394", "Si 1.571 -1.479 -0.916", "O -0.940 -3.362 -1.570", "O 1.650 1.067 2.713", "P 0.353 0.703 2.082", "O 0.170 1.220 0.606", "O -0.795 1.384 2.965", "O 0.053 -0.803 1.992", "O 0.927 3.640 0.149", "O -1.299 -1.917 -3.858", "O 2.649 3.562 2.240", "H -2.307 -0.137 -1.517", "H -3.531 -1.857 -0.338", "H -2.860 0.158 0.823", "H -0.483 -3.192 1.145", "H 1.216 -0.674 -2.111", "H 2.574 -0.745 -0.107", "H 2.151 -2.771 -1.358", "H -1.099 -2.883 -2.422", "H -1.734 -3.898 -1.420", "H 0.431 2.191 0.419", "H -1.701 1.216 2.651", "H 0.236 4.298 0.322", "H 1.590 3.751 0.881", "H -0.497 -1.919 -4.405", "H -1.409 -0.990 -3.594", "H 2.362 2.642 2.463", "H 3.581 3.485 1.986"], "held point 1": ["Si -2.466 -0.830 -0.214", "Ge -0.395 -1.858 0.394", "Si 1.571 -1.479 -0.916", "O -0.940 -3.362 -1.570", "O 1.650 1.067 2.713", "P 0.353 0.703 2.082", "O 0.170 1.220 0.606", "O -0.795 1.384 2.965", "O 0.053 -0.803 1.992", "O 0.927 3.640 0.149", "O -1.299 -1.917 -3.858", "O 2.649 3.562 2.240", "H -2.307 -0.137 -1.517", "H -3.531 -1.857 -0.338", "H -2.860 0.158 0.823", "H -0.483 -3.192 1.145", "H 1.216 -0.674 -2.111", "H 2.574 -0.745 -0.107", "H 2.151 -2.771 -1.358", "H -1.099 -2.883 -2.422", "H -1.734 -3.898 -1.420", "H 0.431 2.191 0.419", "H -1.701 1.216 2.651", "H 0.236 4.298 0.322", "H 1.590 3.751 0.881", "H -0.497 -1.919 -4.405", "H -1.409 -0.990 -3.594", "H 2.362 2.642 2.463", "H 3.581 3.485 1.986"], "the products' complex": ["Si 1.832 -2.778 -1.133", "Ge 0.437 -1.013 -1.972", "Si -1.829 -1.536 -2.564", "O 2.840 -0.661 2.263", "O -0.144 1.414 1.572", "P -0.278 0.115 0.842", "O 0.411 -1.098 1.554", "O -1.750 -0.405 0.716", "O 0.324 0.257 -0.590", "O -1.885 3.388 0.797", "O -3.434 1.350 -0.107", "O 2.383 2.007 2.461", "H 2.339 -3.548 -2.298", "H 1.054 -3.678 -0.250", "H 2.973 -2.191 -0.388", "H 1.145 -0.155 -3.035", "H -2.400 -2.518 -1.613", "H -2.637 -0.291 -2.559", "H -1.821 -2.119 -3.930", "H 2.828 0.330 2.326", "H 3.435 -0.869 1.525", "H 1.390 -0.952 1.831", "H -2.436 0.277 0.370", "H -1.185 2.753 1.086", "H -1.465 3.936 0.117", "H -2.949 2.185 0.130", "H -3.470 1.336 -1.077", "H 1.462 1.897 2.120", "H 2.831 2.566 1.807"], "saddle 2": ["Si 2.310 2.032 0.032", "Ge 0.754 0.441 -0.867", "Si -1.366 1.303 -1.574", "O 1.469 -0.223 -2.487", "O -2.067 -0.799 0.698", "P -1.432 -0.415 2.009", "O -0.449 -1.603 2.506", "O -0.447 0.804 1.674", "O -2.312 -0.101 3.171", "O -1.386 -2.647 -0.950", "O 0.990 1.792 3.668", "O -0.080 -2.225 -2.946", "H 3.274 2.440 -1.022", "H 1.577 3.232 0.506", "H 3.057 1.439 1.171", "H 0.778 -0.905 -0.135", "H -2.076 2.053 -0.514", "H -1.062 2.250 -2.685", "H -2.227 0.231 -2.127", "H 1.512 0.443 -3.191", "H -2.235 -3.032 -1.222", "H 0.167 -1.910 1.819", "H 0.075 1.151 2.456", "H 0.454 -3.019 -3.112", "H -0.714 -2.393 -1.957", "H 1.868 1.379 3.690", "H 0.604 1.597 4.537", "H -1.607 -1.877 -0.313", "H 0.572 -1.440 -2.834"], "intermediate 2": ["Si 0.285 2.362 -2.155", "Ge -0.967 1.592 -0.272", "Si -3.081 0.495 -0.474", "O -2.288 3.623 -0.519", "O -0.429 -0.916 -2.132", "P 0.331 -1.334 -0.922", "O -0.044 -2.585 -0.183", "O 1.882 -1.317 -1.257", "O 0.155 -0.073 0.134", "O 3.467 -2.378 0.564", "O 1.290 -3.052 2.077", "O 0.844 -0.436 2.527", "H 0.599 3.801 -1.959", "H -0.540 2.210 -3.377", "H 1.547 1.598 -2.287", "H -0.630 2.206 1.094", "H -3.556 0.614 -1.874", "H -2.941 -0.933 -0.104", "H -4.062 1.146 0.430", "H -2.671 3.822 -1.390", "H -1.790 4.420 -0.276", "H 0.723 -3.011 1.258", "H 2.488 -1.713 -0.554", "H 3.996 -1.702 1.016", "H 0.994 -1.416 2.571", "H 2.819 -2.695 1.237", "H 1.044 -3.855 2.560", "H 0.109 -0.253 3.134", "H 0.430 -0.221 1.137"], "saddle 3": ["Si 0.212 2.377 -2.082", "Ge -0.981 1.492 -0.211", "Si -3.141 0.506 -0.468", "O -2.380 3.641 -0.498", "O -0.483 -0.933 -2.118", "P 0.284 -1.340 -0.906", "O -0.052 -2.626 -0.204", "O 1.838 -1.287 -1.250", "O 0.089 -0.128 0.179", "O 3.446 -2.408 0.541", "O 1.244 -3.047 2.069", "O 0.764 -0.502 2.469", "H 0.531 3.805 -1.828", "H -0.644 2.281 -3.290", "H 1.473 1.628 -2.294", "H -0.693 2.148 1.148", "H -3.607 0.707 -1.862", "H -3.066 -0.944 -0.168", "H -4.105 1.147 0.462", "H -2.749 3.846 -1.373", "H -1.873 4.431 -0.254", "H 0.690 -3.027 1.236", "H 2.447 -1.698 -0.563", "H 4.003 -1.755 0.992", "H 1.590 -0.025 2.659", "H 2.809 -2.720 1.223", "H 0.941 -3.795 2.606", "H 0.985 -1.483 2.494", "H 0.429 -0.291 1.292"], "intermediate 3": ["Si 1.197 -0.210 -2.212", "Ge 2.338 -0.505 -0.134", "Si 1.682 0.654 1.846", "O 3.380 1.728 -0.675", "O -0.804 -0.188 0.169", "P -1.714 -1.455 0.460", "O -0.761 -2.591 0.751", "O -2.496 -1.744 -0.923", "O -2.785 -1.175 1.468", "O -2.090 2.057 -0.214", "O -4.144 1.155 1.311", "O 1.701 -2.342 0.413", "H 0.486 1.090 -2.209", "H 2.198 -0.203 -3.311", "H 0.244 -1.323 -2.443", "H 3.809 -0.942 -0.224", "H 2.904 1.044 2.597", "H 0.940 1.881 1.473", "H 0.850 -0.220 2.704", "H 4.026 1.674 -1.397", "H -1.285 0.686 0.010", "H 2.790 2.459 -0.921", "H -1.905 -1.953 -1.668", "H -2.898 1.866 0.332", "H -1.648 2.799 0.228", "H -4.967 1.005 0.824", "H -3.713 0.262 1.380", "H 0.665 -2.454 0.539", "H 2.002 -3.056 -0.175"], "saddle 4": ["Si -2.088 -1.622 0.566", "Ge -0.459 0.033 1.149", "Si -0.329 0.810 3.408", "O 1.213 -1.029 1.035", "O 1.813 -1.358 -3.726", "P 1.162 -0.727 -2.406", "O 1.976 0.598 -2.116", "O 1.422 -1.721 -1.266", "O -0.257 -0.424 -2.742", "O -1.959 1.572 -1.935", "O -2.537 1.476 0.735", "O 3.274 0.651 0.159", "H -1.424 -2.947 0.471", "H -3.118 -1.669 1.633", "H -2.731 -1.294 -0.728", "H 0.033 1.002 0.075", "H 0.045 -0.334 4.279", "H -1.646 1.346 3.828", "H 0.704 1.870 3.517", "H 1.334 -1.410 -0.099", "H 2.749 -1.607 -3.633", "H 1.279 -1.780 1.647", "H 2.660 0.118 0.708", "H -2.712 1.477 -2.537", "H -1.331 0.852 -2.194", "H -2.397 1.586 -0.242", "H -2.453 2.368 1.106", "H 3.272 1.535 0.558", "H 2.503 0.627 -1.252"]}, "run_times": ["search by a learned potential (OrbMol-v2) plus a model of solvation (29 atoms): 821 s on 32 vCPUs (AMD EPYC).", "convergence of saddles, with the descents to their ends, by B3LYP-D4 in C-PCM water, in PySCF, 8 runs (29 atoms): 548 to 1,448 s each on 16 vCPUs (AMD EPYC, Intel Xeon).", "relaxation of the lowest candidates by B3LYP-D4 in C-PCM water, in PySCF, 5 runs (29 atoms): 519 to 809 s each on 16 vCPUs (AMD EPYC, Intel Xeon).", "vibrations by B3LYP-D4 in C-PCM water, in PySCF, 9 runs (29 atoms): 629 to 1,086 s each on 32 vCPUs (AMD EPYC, Intel Xeon).", "def2-TZVPD single points in PySCF, in four functionals in SMD water, and in ωB97M-V also in C-PCM and a vacuum, 13 runs (29 atoms): 567 to 1,159 s each on 8 vCPUs (AMD EPYC, Intel Xeon).", "search by a learned potential (OrbMol-v2) plus a model of solvation, 5 runs (12 to 29 atoms): 15 to 654 s each on 16 vCPUs (AMD EPYC, Intel Xeon).", "relaxed scan of a bond by B3LYP-D4 in C-PCM water, in PySCF (29 atoms): 198 s on 16 vCPUs (Intel Xeon).", "relaxation of the lowest candidates by B3LYP-D4 in C-PCM water, in PySCF, 5 runs (3 to 17 atoms): 17 to 276 s each on 4 vCPUs (AMD EPYC, Intel Xeon).", "vibrations by B3LYP-D4 in C-PCM water, in PySCF, 3 runs (3 to 12 atoms): 7 to 249 s each on 4 vCPUs (AMD EPYC).", "vibrations by B3LYP-D4 in C-PCM water, in PySCF, 3 runs (17 atoms): 212 to 336 s each on 16 vCPUs (AMD EPYC).", "def2-TZVPD single points in PySCF, in four functionals in SMD water, and in ωB97M-V also in C-PCM and a vacuum, 6 runs (3 to 17 atoms): 18 to 417 s each on 4 vCPUs (AMD EPYC, Intel Xeon).", "search by a learned potential (OrbMol-v2) plus a model of solvation, 2 runs (3 to 8 atoms): 10 to 161 s each on 4 vCPUs (AMD EPYC).", "relaxation of the lowest candidates by B3LYP-D4 in C-PCM water, in PySCF (17 atoms): 266 s on 8 vCPUs (Intel Xeon)."]}